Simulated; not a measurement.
{"formula": "La8MgAl7O24", "space_group": "Pm-3m", "property": "orbital make-up of the electronic states", "method": {"name": "r²SCAN, with Löwdin's projections of the states", "program": "our DFT code", "known_error": "In our tests on 61 crystals, our DFT code and VASP agreed within 0.05 eV on a centre and 1 point on a share nine times in ten, but another choice of orbitals often changes a share by 10 to 60% of itself, and typically moves a centre by 0.1 eV, or by 0.3 for an early metal's d and 0.7 for a metal's p."}, "notes": ["Our DFT code projects the states on free atoms' orbitals, made orthogonal by Löwdin's method, and our own script averages over energy, so counts and shares are approximate.", "A shell's centre is the mean energy of the middle 80% of its filled states, over all its element's atoms, and its marks are the means around their 10% and 90% points. Its count includes its share of the bonds, so a formally empty shell has one too.", "What a shell has below the lowest energy that is counted, as in the 2s bands of N, O and F, is left out, so its count can be short.", "Energies are from the Fermi level, and states are counted down to −12 eV. A shell may have gaps between its marks, so its centre is a mean and needn't be a level. Weight in a distant band can pull a mark far out, and the centre too.", "Densities of states are of both spins, and are converged to about 5%, except beside narrow peaks and in dips. Those at the Fermi level are averaged over about 0.1 eV, so beside a steep edge they take in its tail.", "The rest of the states lies in shells that aren't named, such as most elements' outer s, or in no orbital, as between the atoms. Most metals' empty p shells aren't projected on, so their neighbours' counts and shares take in part of that weight.", "The d shell of La is wide enough to take in part of the neighbours' states, so its weight in the filled states and at the Fermi level can be too high.", "The f shell of La is empty in the free atom, so its count is mixed in from other states, and its weight in the filled states and at the Fermi level depends much on the projection."], "caution": "The crystal's structure or ground state is in some doubt; see the notes after the results.", "structure": {"cell": {"a": 7.609}, "sites": [["La", "8g", 0.2488, 0.2488, 0.2488], ["Mg", "1a", 0, 0, 0], ["Al", "1b", 0.5, 0.5, 0.5], ["Al", "3c", 0, 0.5, 0.5], ["Al", "3d", 0.5, 0, 0], ["O", "6e", 0.2606, 0, 0], ["O", "6f", 0.2503, 0.5, 0.5], ["O", "12h", 0.2519, 0.5, 0]], "relaxed_in": "r²SCAN", "starting_structure": "a calculated one from the Materials Project"}, "values": {"filled_shells": {"La 5d": {"electrons_per_atom": 1.1, "centre_eV": -2.52, "lower_mark_eV": -4.4, "upper_mark_eV": -0.9}, "La 4f": {"electrons_per_atom": 0.2, "centre_eV": -1.53, "lower_mark_eV": -3.9, "upper_mark_eV": -0.3}, "Al 3p": {"electrons_per_atom": 0.6, "centre_eV": -3.81, "lower_mark_eV": -5.3, "upper_mark_eV": -1.8}, "O 2p": {"electrons_per_atom": 5.0, "centre_eV": -2.07, "lower_mark_eV": -4.6, "upper_mark_eV": -0.4}}, "states_at_the_fermi_level_per_eV_per_atom": 0.35, "mean_states_per_eV_per_atom_in_ranges_from_the_fermi_level": {"−1.5 to 0 eV": 0.83, "−0.3 to 0 eV": 0.87, "0 to 0.3 eV": 0.086, "0 to 1.5 eV": 0.017}, "shares_at_the_fermi_level_percent": {"O 2p": 94, "La 5d": 2, "La 4f": 2, "the rest": 1}, "states_at_the_fermi_level_per_eV_per_atom_of_its_element": {"La 5d": 0.038, "La 4f": 0.035, "Al 3p": 0.003, "O 2p": 0.54}}, "ground_state": {"method": "r²SCAN", "program": "our DFT code", "energy_above_hull_meV_per_atom": 31, "magnetic_order": "none"}, "notes_on_the_results": {"notes": ["Within 1.5 eV of the Fermi level the density of states, per eV and atom and averaged over about 0.1 eV, is highest (1.05) at −0.90 eV. It stays above half of that from −2.73 to −0.03 eV, which reaches beyond those 1.5 eV. Within 1.5 eV of the Fermi level it is lowest (0.000) at the upper end of that range.", "The remaining notes are on the crystal's structure and ground state.", "The ground state's Fermi level lies less than 0.1 eV below a gap of about 4.0 eV, with 1 hole between them for every 40 atoms. A functional without exact exchange, or a high symmetry, can spread out a carrier that the real crystal traps."]}, "run_times": {"this_property": ["Our DFT code, r²SCAN single point with density of states (40 atoms, 5×5×5 k-mesh, 9×9×9 k-mesh for the density of states): 37 s on 16 vCPUs (AMD EPYC)."]}}